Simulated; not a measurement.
{"formula": "Ca2YZn6", "space_group": "P6/mmm", "property": "optical response and colour of a metal", "method": {"name": "r²SCAN", "program": "dft", "known_error": "In our tests on 21 metals, its reflectance near 633 nm missed the measured one by 4 percentage points in the median, but by 19 to 28 in copper, TiN and AuAl₂, and in an earlier test by 38 in VN."}, "notes": ["The spectrum is that of independent particles, without local fields or spin–orbit coupling. The free electrons' damping isn't calculated, but taken as 0.1 eV. The transitions between bands are smeared by 0.1 eV, and their lifetimes, which would smooth peaks and dips, are left out.", "A reflectance is a flat surface's at normal incidence, and the colour is that of its mirror reflection in daylight. They and ε are means over polarisations. The film is free-standing and has that mean ε, and the sunlight is AM1.5G. The sphere is far smaller than the wavelength, and a value for a range is a mean over photon energy.", "The lowest plasmon is taken as the first energy at which ε₁ rises through zero with an ε₂ under 2, or under 5 if that zero is sharp. The strongest peak of energy loss can lie far higher. Over 8 eV ε₁ often grazes zero, so the plasmon can be many eV wide, and another zero could have counted. Its energy hasn't been tested against measurement."], "values": {"unscreened_plasma_energy_of_free_electrons_eV": 5.21, "least_unscreened_plasma_energy_over_polarisations_eV": 4.72, "polarisation_of_plasmon_and_onset": "along c", "lowest_plasmon_eV": 12.18, "interband_onset_eV": null, "reflectance_percent": {"450 nm": 63, "550 nm": 69, "633 nm": 74, "650 nm": 74}, "permittivity_at_633_nm": {"ε1": -13, "ε2": 8.2}, "interband_ε2": {"0.5 eV": 62, "0.75 eV": 42, "1 eV": 32, "1.25 eV": 24, "1.5 eV": 15, "2 eV": 7.4, "3 eV": 3.7, "5 eV": 6.7}, "plasmonic_quality_−ε1/ε2_at_633_nm": 1.6, "colour_CIELAB": {"L*": 87, "a*": 1, "b*": 6, "C*": 6}, "sunlight_absorbed_by_an_opaque_piece_percent": 26, "daylight_through_a_10_nm_film_percent": 45, "width_of_hyperbolic_range_eV": 0.0, "absorption_of_a_small_sphere_in_water_um2_per_um3": {"400 to 700 nm": 41, "700 to 1350 nm": 4.1}, "mean_interband_ε2_from_800_to_2500_nm": 33}, "structure": {"cell": {"a": 7.666, "c": 3.686}, "sites": [["Ca", "2c", "1/3", "2/3", 0], ["Y", "1a", 0, 0, 0], ["Zn", "6k", 0.3328, 0, 0.5]], "relaxed_in": "r²SCAN", "starting_structure": "a calculated one from the Alexandria database"}, "ground_state": {"method": "r²SCAN", "program": "dft", "energy_above_hull_meV_per_atom": 35, "magnetic_order": "none"}, "notes_on_the_results": {"notes": ["The free electrons' plasma energy is 5.21 eV (4.7 across c and 6.1 along c). The plasmon is given for light polarised along c, where the crystal conducts best. That polarisation's ε₁ first rises through zero at 4.34 eV, but with an ε₂ of 4.6 that is too damped to count as a plasmon. With such a loss a zero counts only if its width is under a fifth of its energy, and this one's width is more than that energy. The lowest zero that is sharp, or has little loss, is the plasmon at 12.18 eV. By axis, the lowest plasmons are: 3.32 eV across c and none under 8 eV (a zero at 4.34 eV is too damped) along c.", "Up to 8 eV, the mean ε₂ of the transitions between bands has a local peak of 7.8 at 4.5 eV. For light polarised along c, the ε₂ of the transitions between bands is already over 1 at 0.3 eV, the lowest energy that is looked at, so no onset is given. A clear window, in which it stays under 1 just above the plasmon, is looked for only where the plasmon lies under 5 eV.", "At 633 nm, by axis, ε is −17 + 8.0i across c and −5.9 + 8.6i along c. Depending on the polarisation, it reflects 82% across c and 58% along c, a contrast of 24 points.", "Between 0.5 and 5 eV, a small sphere of it in water absorbs with its most prominent peak at 2.97 eV, where its cross-section for each volume is 93 μm² per μm³ and ε is −3.0 + 2.6i for the polarisation that absorbs most. The sphere's plasmon needs ε₁ near −3.5 and a small ε₂.", "From 3.32 eV to 4.34 eV, ε₁ is negative for one polarisation and positive for another, and that is the widest of several such stretches. But to count as hyperbolic it has to be larger in size than ε₂ in both, and no such range is 0.05 eV wide. Within that stretch it comes nearest at 3.60 eV, where ε is 2.3 + 3.6i across c and −2.8 + 4.7i along c."]}, "run_times": {"this_property": ["r²SCAN single point with independent-particle optics (9 atoms, 432 k-points, 123 bands, k·p interpolation between the k-points): 96 s on 4 vCPUs (AMD EPYC)."]}}